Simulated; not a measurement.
{"property": "binding energies and charge levels of a defect pair", "host": "monoclinic ZrO₂", "formula": "ZrO2", "space_group": "P2_1/c", "defect": "C on a site of O next to F on a site of O", "symbol": "C_O–F_O", "method": "The defects' values and the gaps are calculated by DFT, and not measured. The main ones are the hybrid HSE06's, with PBE0's and r²SCAN's beside them where those were obtained. The program is the DFT code, a plane-wave PAW code, at 420 eV, with one mean-value k-point in each supercell. In every functional the cell is held at r²SCAN's lattice, and the host's sites and the distances between them are r²SCAN's. At each charge r²SCAN relaxed many starts in the small cell (sites, bonds made or broken, spins and random moves), and the best of those in the main cell. HSE06 then relaxed the best few at the charges that might be stable, with further starts where a carrier might settle on one atom. PBE0, whose gap is wider, relaxed HSE06's lowest states again. Charged cells have Kumagai and Oba's correction (Phys. Rev. B 89, 195205), by our own code, with the static permittivity. Band edges are the perfect crystal's in the same functional, a hybrid's from a coarse mesh plus r²SCAN's change to a fine one, and they aren't shifted to the measured gap. As a check of the size, r²SCAN's lowest structures were relaxed again in the large cell. There is no spin–orbit coupling, dispersion term or vibrational energy. Each run's spin is collinear and fixed. Open shells with no net spin were tried only on dangling bonds in a covalent crystal, or where some moments had turned over by themselves. Holes on separate anions were mostly tried only with parallel spins, so their net spin is undecided.", "known_error": "Against 60 measured levels of pairs, most of them in Si and none a deep one in an oxide, this method's HSE06 missed by 0.09 eV on average and by at most 0.42, so close levels or spins may be in the wrong order, and 14 of the 60 came out metastable or at or beyond a band's edge. Against 18 measured binding energies HSE06 missed by 0.21 eV on average and by at most 0.74, nearly always binding too strongly. Other functionals' values weren't checked against measurements. Levels in wide-gap oxides and nitrides are probably less sure, since they move with the share of exact exchange. The large cell moved about 95% of r²SCAN's levels and bindings by 0.09 eV or less, though it tends to move a layered host's further. Searching 61 defects again, with three times the random moves, found a lower state in HSE06 for 5 of them, by 0.2 to 0.5 eV, and at 7 of 183 stable charges.", "definitions": "The two parts are nearest neighbours of their kinds of site, and an interstitial lies beside its partner or on an atom beside it. A binding energy is the separate parts' energy less the pair's, so it's positive where they attract. At a fixed charge the parts share it in the cheapest way that their counted states allow, which may leave a hole (h⁺) or an electron (e⁻) to the crystal. At a given Fermi level each has its own stable charge, and electrons come and go at that level. A neutral defect is the lowest of its neutral state and its charged ones with their carriers given to the crystal, at the band's edge or self-trapped. Each charge has the lowest sites, shape and spin that were found for it, so a level may join states on unlike sites. Levels are thermodynamic. Stable charges, structures and unlabelled values are HSE06's. A level at or just beyond an edge is of a localised state, and may lie inside the real gap, above all where HSE06's is too narrow. Another functional's values are for the same charges, from its own valence band, and may lie outside its own gap. They're left out where no such state was obtained in it, or its lowest isn't counted. A state isn't counted if a carrier has over 30% of its weight spread on the far half of the atoms, so shallow, hydrogen-like levels are missing, and such a donor or acceptor shows as charged across the gap. Nor is one in which the host breaks down at an extreme charge, by joining its anions with more holes than the parts bring or by further atoms leaving their sites, though most that have a milder charge's shape do count, as do most pairs with v_O at +2. Such states weren't searched in full. A state's energy is its cell's less the perfect cell's, with its electrons exchanged at the valence band's top and no reservoir for its atoms. Its nearest atoms are in Å from its middle. An atom's moment is the spin in its share of the cell, which can be a neighbour's dangling bond's. A small v is a vacancy.", "notes_with_values_in_HSE06_unless_they_name_another_method": ["Some of these results are doubtful; see the notes after them."], "band_gap_eV": {"HSE06": 5.21, "PBE0": 5.97, "r2SCAN": 4.16}, "binding_energies": {"at_fixed_charge": [{"reaction": "C_O(+6) + F_O(+1) → C_O–F_O(+7)", "binding_eV": {"HSE06": -0.63, "PBE0": -0.62, "r2SCAN": -0.63, "r2SCAN_in_the_large_cell": -0.73}}, {"reaction": "C_O(+4) + F_O(+1) → C_O–F_O(+5)", "binding_eV": {"HSE06": -0.12, "PBE0": -0.13, "r2SCAN": -0.24, "r2SCAN_in_the_large_cell": -0.23}}, {"reaction": "C_O(-2) + F_O(+1) → C_O–F_O(-1)", "binding_eV": {"HSE06": 0.62, "PBE0": 0.62, "r2SCAN": 0.62, "r2SCAN_in_the_large_cell": 0.64}}], "by_fermi_level_in_HSE06": [{"fermi_level": "the host's own trapped hole's", "reaction": "C_O(+6) + F_O(+1) → C_O–F_O(+7)", "binding_eV": {"HSE06": -0.63}}, {"fermi_level": "mid-gap", "reaction": "C_O(+3) + F_O(+1) → C_O–F_O(+5) + e⁻", "binding_eV": {"HSE06": -0.13}}, {"fermi_level": "the conduction band's bottom", "reaction": "C_O(-2) + F_O(0) → C_O–F_O(-1) + e⁻", "binding_eV": {"HSE06": 0.49}}], "between_neutral_defects_in_HSE06": {"binding_eV": {"HSE06": 2.26}, "with_their_carriers_in_the_crystal": []}, "further_apart_in_r2SCAN": {"charge": -1, "about": "Some pairings beyond nearest neighbours, on the nearest pair's kinds of site, each relaxed once at its spin, with no search. A negative energy means that it's bound more strongly.", "pairings": [{"sites_apart_Å": 3.6, "energy_above_the_nearest_pair_eV": {"r2SCAN": 0.23}}, {"sites_apart_Å": 4.04, "energy_above_the_nearest_pair_eV": {"r2SCAN": 0.13}}, {"sites_apart_Å": 4.05, "energy_above_the_nearest_pair_eV": {"r2SCAN": 0.22}}, {"sites_apart_Å": 4.2, "energy_above_the_nearest_pair_eV": {"r2SCAN": 0.19}}, {"sites_apart_Å": 4.3, "energy_above_the_nearest_pair_eV": {"r2SCAN": 0.03}}, {"sites_apart_Å": 4.64, "energy_above_the_nearest_pair_eV": {"r2SCAN": 0.3}}, {"sites_apart_Å": 4.75, "energy_above_the_nearest_pair_eV": {"r2SCAN": 0.31}}, {"sites_apart_Å": 4.85, "energy_above_the_nearest_pair_eV": {"r2SCAN": 0.36}}]}}, "stable_charges_in_HSE06": [7, 5, -1], "charge_transition_levels": [{"transition": "(+7/+5)", "above_valence_band_eV": {"HSE06": 2.22, "PBE0": 2.59, "r2SCAN": 1.41, "r2SCAN_in_the_large_cell": 1.37}, "below_conduction_band_in_HSE06_eV": 2.99}, {"transition": "(+5/-1)", "above_valence_band_eV": {"HSE06": 2.76, "PBE0": 3.15, "r2SCAN": 1.99, "r2SCAN_in_the_large_cell": 1.99}, "below_conduction_band_in_HSE06_eV": 2.44}], "levels_of_metastable_charges_between": [{"transition": "(+7/+6)", "above_valence_band_eV": {"HSE06": 2.95, "r2SCAN": 2.13}, "below_conduction_band_in_HSE06_eV": 2.26}, {"transition": "(+6/+5)", "above_valence_band_eV": {"HSE06": 1.5, "r2SCAN": 0.69}, "below_conduction_band_in_HSE06_eV": 3.71}, {"transition": "(+5/+4)", "above_valence_band_eV": {"HSE06": 2.91, "r2SCAN": 2.01}, "below_conduction_band_in_HSE06_eV": 2.3}, {"transition": "(+4/+3)", "above_valence_band_eV": {"HSE06": 2.9, "r2SCAN": 2.06}, "below_conduction_band_in_HSE06_eV": 2.31}, {"transition": "(+3/+2)", "above_valence_band_eV": {"HSE06": 2.55, "r2SCAN": 1.84}, "below_conduction_band_in_HSE06_eV": 2.66}, {"transition": "(+2/+1)", "above_valence_band_eV": {"HSE06": 2.84, "r2SCAN": 2.24}, "below_conduction_band_in_HSE06_eV": 2.37}, {"transition": "(+1/0)", "above_valence_band_eV": {"HSE06": 3.01, "r2SCAN": 2.07}, "below_conduction_band_in_HSE06_eV": 2.2}, {"transition": "(0/-1)", "above_valence_band_eV": {"HSE06": 2.38, "r2SCAN": 1.73}, "below_conduction_band_in_HSE06_eV": 2.83}], "parts_alone": {"C_O": {"stable_charges_in_HSE06": [6, 4, 3, -2], "charge_transition_levels": [{"transition": "(+6/+4)", "above_valence_band_eV": {"HSE06": 2.47, "PBE0": 2.84, "r2SCAN": 1.6, "r2SCAN_in_the_large_cell": 1.63}, "below_conduction_band_in_HSE06_eV": 2.73}, {"transition": "(+4/+3)", "above_valence_band_eV": {"HSE06": 2.59, "PBE0": 2.96, "r2SCAN": 1.79, "r2SCAN_in_the_large_cell": 1.76}, "below_conduction_band_in_HSE06_eV": 2.61}, {"transition": "(+3/-2)", "above_valence_band_eV": {"HSE06": 2.95, "PBE0": 3.34, "r2SCAN": 2.2, "r2SCAN_in_the_large_cell": 2.21}, "below_conduction_band_in_HSE06_eV": 2.26}], "levels_of_metastable_charges_between": [{"transition": "(+6/+5)", "above_valence_band_eV": {"HSE06": 3.04, "PBE0": 3.4, "r2SCAN": 2.19, "r2SCAN_in_the_large_cell": 2.17}, "below_conduction_band_in_HSE06_eV": 2.17}, {"transition": "(+5/+4)", "above_valence_band_eV": {"HSE06": 1.91, "PBE0": 2.28, "r2SCAN": 1.02, "r2SCAN_in_the_large_cell": 1.08}, "below_conduction_band_in_HSE06_eV": 3.3}, {"transition": "(+3/+2)", "above_valence_band_eV": {"HSE06": 3.04, "PBE0": 3.44, "r2SCAN": 2.27, "r2SCAN_in_the_large_cell": 2.24}, "below_conduction_band_in_HSE06_eV": 2.17}, {"transition": "(+2/+1)", "above_valence_band_eV": {"HSE06": 2.88, "PBE0": 3.27, "r2SCAN": 2.08, "r2SCAN_in_the_large_cell": 2.09}, "below_conduction_band_in_HSE06_eV": 2.32}, {"transition": "(+1/0)", "above_valence_band_eV": {"HSE06": 3.0, "PBE0": 3.4, "r2SCAN": 2.45, "r2SCAN_in_the_large_cell": 2.46}, "below_conduction_band_in_HSE06_eV": 2.2}, {"transition": "(0/-1)", "above_valence_band_eV": {"HSE06": 3.06, "PBE0": 3.43, "r2SCAN": 2.12, "r2SCAN_in_the_large_cell": 2.12}, "below_conduction_band_in_HSE06_eV": 2.15}, {"transition": "(-1/-2)", "above_valence_band_eV": {"HSE06": 2.76, "PBE0": 3.15, "r2SCAN": 2.1, "r2SCAN_in_the_large_cell": 2.12}, "below_conduction_band_in_HSE06_eV": 2.45}]}, "F_O": {"stable_charges_in_HSE06": [1, 0], "charge_transition_levels": [{"transition": "(+1/0)", "above_valence_band_eV": {"HSE06": 5.07, "PBE0": 5.48}, "below_conduction_band_in_HSE06_eV": 0.14}]}}, "states": [{"method": "HSE06", "charge": 7, "stable_for_fermi_levels_eV": [0.0, 2.22], "net_spin_μB": 0, "structure": "One C lies between the sites, with 3 O at 1.27 Å and 3 Zr at 2.53 to 2.87 Å. One F lies on a 3-fold site of O, with 3 Zr at 2.17 to 2.42 Å and 4 O at 2.54 to 2.77 Å. A 3-fold site of O is empty, 2.44 Å from the C and 2.64 Å from the F. Those two atoms are 5.03 Å apart.", "energy_eV": {"HSE06": 62.304}, "of_which_Kumagai_Oba_correction_eV": 3.609, "nearest_atoms": ["C 0.10 -1.00 -2.27", "F -0.30 0.89 2.37", "O -0.12 -1.69 -1.23", "O 0.46 0.22 -2.22", "O 0.05 -1.57 -3.41", "O 2.14 0.50 0.67", "Zr 1.03 -0.77 1.89", "Zr -2.12 2.12 2.26", "Zr 1.54 1.85 -0.86", "O -0.76 -1.57 1.32", "Zr -1.94 -0.97 -0.26", "Zr 0.54 1.69 4.49", "Zr 2.20 -0.51 -3.60", "O 1.99 0.49 3.42", "O 2.51 -1.99 -2.07", "O -1.19 2.74 4.05", "O -0.31 2.53 -1.16", "O -0.77 3.45 1.44", "O -2.67 0.56 0.88", "O -2.25 0.47 -1.76", "Zr -1.27 -3.40 -3.05", "O -0.66 0.19 5.13", "O -2.62 -2.12 -1.97", "O 2.01 -2.15 0.60"], "next_state_found": {"method": "HSE06", "higher_by_eV": {"HSE06": 0.45}, "net_spin_μB": 0, "structure": "One O lies between the sites, with 1 C at 1.26 Å, 3 Zr at 2.17 to 2.85 Å and 4 O at 2.20 to 2.66 Å. One F lies on a 3-fold site of O, with 3 Zr at 2.20 to 2.31 Å and 6 O at 2.56 to 2.84 Å. One C lies between the sites, with 3 O at 1.26 to 1.28 Å and 1 Zr at 2.50 Å. A 3-fold site of O is empty, 2.01 Å from the O, 5.10 Å from the F and 2.45 Å from the C. A 3-fold site of O is empty, 1.03 Å from the O, 5.05 Å from the F and 2.07 Å from the C. The two empty sites are 2.85 Å apart."}}, {"method": "HSE06", "charge": 6, "stable_for_fermi_levels_eV": null, "net_spin_μB": 1, "structure": "One C lies between the sites, with 3 O at 1.35 Å and 3 Zr at 2.58 to 2.74 Å. One F lies on a 3-fold site of O, with 3 Zr at 2.18 to 2.41 Å and 4 O at 2.54 to 2.77 Å. A 3-fold site of O is empty, 2.47 Å from the C and 2.64 Å from the F. Those two atoms are 5.03 Å apart. Its largest moments, in μB, are 0.54 on C and 0.10 on O.", "energy_eV": {"HSE06": 65.252}, "of_which_Kumagai_Oba_correction_eV": 2.65}, {"method": "HSE06", "charge": 5, "stable_for_fermi_levels_eV": [2.22, 2.76], "net_spin_μB": 0, "structure": "One F lies 0.41 Å from a 3-fold site of O, with 3 Zr at 2.19 to 2.27 Å, 6 O at 2.50 to 2.78 Å and 1 C at 2.57 Å. One C lies between the sites, with 2 O at 1.29 to 1.31 Å and 2 Zr at 2.44 to 2.66 Å. A 3-fold site of O is empty, 3.17 Å from the F and 2.08 Å from the C. Those two atoms are 2.57 Å apart.", "energy_eV": {"HSE06": 66.748}, "of_which_Kumagai_Oba_correction_eV": 1.969, "nearest_atoms": ["F 0.18 -1.36 1.16", "C 0.00 -0.20 -1.13", "O 0.16 0.58 -2.14", "O 0.59 -1.35 -1.34", "Zr 1.64 -2.73 0.28", "Zr -1.56 -0.07 0.74", "Zr 1.15 -0.35 2.95", "Zr 1.75 2.73 0.30", "Zr -1.07 2.45 -2.00", "O -2.33 1.16 -0.87", "O 0.74 3.16 -1.53", "O -0.47 0.85 2.23", "O 2.57 -1.51 1.86", "O -2.13 -1.51 -0.72", "O -0.12 -1.75 3.68", "Zr 2.29 -0.38 -2.47", "O -0.12 -3.66 -0.16", "O 0.32 4.00 1.00", "O -2.49 -1.51 1.93", "O 2.22 1.17 1.62", "O -2.02 3.78 -0.74", "O 2.69 1.09 -0.98", "O -1.58 -1.53 -3.33"], "next_state_found": {"method": "HSE06", "higher_by_eV": {"HSE06": 0.46}, "net_spin_μB": 0, "structure": "One C lies between the sites, with 2 O at 1.28 to 1.29 Å and 2 Zr at 2.36 to 2.62 Å. One F lies 0.35 Å from a 3-fold site of O, with 3 Zr at 2.21 to 2.26 Å and 7 O at 2.51 to 2.81 Å. A 3-fold site of O is empty, 1.29 Å from the C and 4.29 Å from the F. Those two atoms are 3.01 Å apart."}}, {"method": "HSE06", "charge": 4, "stable_for_fermi_levels_eV": null, "net_spin_μB": 1, "structure": "One C lies between the sites, with 2 O at 1.37 to 1.38 Å and 3 Zr at 2.34 to 2.64 Å. One F lies on a 3-fold site of O, with 3 Zr at 2.18 to 2.36 Å and 4 O at 2.54 to 2.73 Å. A 3-fold site of O is empty, 1.06 Å from the C and 2.65 Å from the F. Those two atoms are 3.56 Å apart. Of the host's other atoms, these have drawn apart: Zr–O from 2.16 to 3.11 Å. Its largest moments, in μB, are 0.50 on C, 0.11 on O, 0.11 on Zr and 0.10 on O.", "energy_eV": {"HSE06": 69.657}, "of_which_Kumagai_Oba_correction_eV": 1.165}, {"method": "HSE06", "charge": 3, "stable_for_fermi_levels_eV": null, "net_spin_μB": 2, "structure": "One F lies on a 3-fold site of O, with 3 Zr at 2.17 to 2.26 Å, 4 O at 2.49 to 2.69 Å and 1 C at 2.67 Å. One C lies between the sites, with 1 O at 1.32 Å and 3 Zr at 2.35 to 2.79 Å. A 3-fold site of O is empty, 2.95 Å from the F and 1.23 Å from the C. Those two atoms are 2.67 Å apart. Its largest moments, in μB, are 1.25 on C, 0.25 on O and 0.12 on Zr.", "energy_eV": {"HSE06": 72.555}, "of_which_Kumagai_Oba_correction_eV": 0.706}, {"method": "HSE06", "charge": 2, "stable_for_fermi_levels_eV": null, "net_spin_μB": 1, "structure": "One F lies on a 3-fold site of O, with 3 Zr at 2.16 to 2.26 Å, 4 O at 2.49 to 2.67 Å and 1 C at 2.76 Å. One C lies 0.99 Å from a 3-fold site of O, with 1 O at 1.42 Å and 2 Zr at 2.20 to 2.22 Å. Those two atoms are 2.76 Å apart. Its largest moments, in μB, are 0.69 on C.", "energy_eV": {"HSE06": 75.107}, "of_which_Kumagai_Oba_correction_eV": 0.309}, {"method": "HSE06", "charge": 1, "stable_for_fermi_levels_eV": null, "net_spin_μB": 0, "structure": "One F lies on a 3-fold site of O, with 3 Zr at 2.14 to 2.37 Å and 5 O at 2.47 to 2.77 Å. One C lies on a 4-fold site of O, with 1 O at 1.50 Å and 4 Zr at 2.15 to 2.26 Å. Those two atoms are 3.24 Å apart. Of the host's other atoms, these have drawn together: Zr–O from 3.61 to 2.51 Å. Of the host's other atoms, these have drawn apart: Zr–O from 2.07 to 3.01 Å.", "energy_eV": {"HSE06": 77.943}, "of_which_Kumagai_Oba_correction_eV": 0.075}, {"method": "HSE06", "charge": 0, "stable_for_fermi_levels_eV": null, "net_spin_μB": 1, "structure": "One F lies on a 3-fold site of O, with 3 Zr at 2.12 to 2.35 Å, 3 O at 2.55 to 2.73 Å and 1 C at 2.64 Å. One C lies on a 4-fold site of O, with 4 Zr at 2.20 to 2.28 Å, 4 O at 2.59 to 2.77 Å and 1 F at 2.64 Å. Those two atoms are 2.64 Å apart. Its largest moments, in μB, are 0.67 on C.", "energy_eV": {"HSE06": 80.949}, "of_which_Kumagai_Oba_correction_eV": 0}, {"method": "HSE06", "charge": -1, "stable_for_fermi_levels_eV": [2.76, 5.21], "net_spin_μB": 0, "structure": "One C lies on a 4-fold site of O, with 4 Zr at 2.11 to 2.16 Å, 1 F at 2.61 Å and 2 O at 2.70 to 2.74 Å. One F lies on a 3-fold site of O, with 3 Zr at 2.10 to 2.35 Å, 3 O at 2.56 to 2.71 Å and 1 C at 2.61 Å. Those two atoms are 2.61 Å apart.", "energy_eV": {"HSE06": 83.331}, "of_which_Kumagai_Oba_correction_eV": 0.076, "nearest_atoms": ["C 1.22 0.18 0.43", "F -1.22 -0.18 -0.43", "Zr -2.86 -1.47 -0.73", "Zr -0.19 -0.95 1.54", "Zr 1.96 1.63 1.85", "Zr 0.30 1.29 -1.17", "Zr 2.35 -1.30 -0.67", "O -1.98 -2.07 1.11", "O 0.86 2.85 0.23", "O -0.61 0.49 -2.98", "O -1.54 2.33 -1.42", "O 1.80 0.12 -2.24", "O -1.48 0.53 2.23", "O 0.87 0.09 3.19", "O -3.44 0.07 -2.11", "O 0.83 -2.59 0.30", "O -3.86 0.16 0.52", "O -1.53 -2.84 -1.46"], "next_state_found": {"method": "HSE06", "higher_by_eV": {"HSE06": 0.19}, "net_spin_μB": 0, "structure": "One C lies on a 4-fold site of O, with 4 Zr at 2.12 to 2.18 Å and 3 O at 2.64 to 2.73 Å. One F lies on a 3-fold site of O, with 3 Zr at 2.16 to 2.34 Å and 5 O at 2.55 to 2.76 Å. Those two atoms are 3.10 Å apart."}}], "search": {"charges_tried": [-3, -2, -1, 0, 1, 2, 3, 4, 5, 6, 7, 8], "r2SCAN_relaxations_in_the_small_cell": 765, "r2SCAN_relaxations_in_the_main_cell": 71, "HSE06_relaxations": 37}, "host_crystal": {"lattice": "relaxed in r²SCAN", "primitive_cell_Å": ["5.1540 0.0000 -0.0098", "0.0000 5.2256 0.0000", "-0.8618 0.0000 5.2606"], "atoms_Å": ["Zr 0.9036 0.2201 1.5249", "Zr 3.3885 5.0055 3.7259", "Zr 3.8195 2.8328 1.0956", "Zr 0.4727 2.3927 4.1552", "O -0.1904 3.8812 2.7459", "O 4.4826 1.3444 2.5049", "O 4.0516 1.2684 5.1352", "O 0.2405 3.9572 0.1156", "O 1.6574 0.8734 3.4432", "O 2.6348 4.3522 1.8076", "O 2.2039 3.4861 4.4379", "O 2.0883 1.7394 0.8129"], "static_permittivity_in_r2SCAN_xx_yy_zz": [22.5, 21.0, 16.8], "supercells": {"small": {"atoms": 72, "nearest_image_Å": 9.6}, "main": {"atoms": 144, "nearest_image_Å": 12.5, "matrix": [[-1, -2, -1], [1, -2, 1], [-2, 1, 1]], "k_point": [0.23, -0.23, 0.208]}, "large": {"atoms": 288, "nearest_image_Å": 16}}}, "notes_on_the_results": {"notes_with_values_in_HSE06_unless_they_name_another_method": ["C_O–F_O(+7) has a charge correction of 3.6 eV, so its energy is less sure.", "C_O–F_O(+7) fits a point charge poorly, so its correction may be off by 0.3 eV, by a rough estimate.", "C_O(+6) has a charge correction of 2.8 eV, so its energy is less sure.", "C_O(+6) fits a point charge poorly, so its correction may be off by 0.2 eV, by a rough estimate.", "C_O(+4) has more of the host's atoms off their sites than at -2, so its further carriers may be held by the rearranged host as much as by the defect.", "In HSE06 the host traps a hole by itself, 0.17 eV from the band's edge, so a further one that a defect holds no more than 0.05 eV deeper isn't counted."]}, "run_times": ["search of many r²SCAN relaxations, four at a time, in the small cell, 16 runs (72 atoms): 713 to 2,258 s each on 16 vCPUs (AMD EPYC).", "r²SCAN relaxation, in the main cell, 80 runs: 39 to 388 s each on 8 vCPUs (AMD EPYC, Intel Xeon).", "HSE06 band edges, in the primitive cell (12 atoms): 15 s on 32 vCPUs (AMD EPYC).", "r²SCAN band edges, in the primitive cell, 2 runs (12 atoms): 4 to 33 s each on 32 vCPUs (AMD EPYC).", "HSE06 relaxation, in the main cell, 38 runs: 6 to 19 s each on one H100.", "r²SCAN relaxation, in the large cell, 4 runs: 4 to 7 s each on one H100.", "PBE0 relaxation, in the main cell, 4 runs: 6 to 7 s each on one H100.", "PBE0 band edges, in the primitive cell (12 atoms): 13 s on 32 vCPUs (AMD EPYC)."]}